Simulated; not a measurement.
{"film": "amorphous In–Zn oxide (In:Zn = 1:2)", "defect": "an oxygen vacancy", "method": "Plane-wave PAW DFT in VASP 6.6.1, with the potentials In_d, Ga_d_GW, Zn, O and H, at 450 eV, in a periodic amorphous cell of about 72 metal atoms, made self-consistent at the one k-point (¼, ¼, ¼). Each run begins with a rough one in PBEsol, which in a charged cell gives a BRMIX warning, as it starts from neutral atoms. Every run is a single point at a structure that r²SCAN relaxed in our DFT code, in a cell that a learned potential had quenched. A defect's structure is a minimum from a search about one site. It needn't be the lowest there, nor its charge the stable one. The cell has one defect for about 100 O, and a uniform background cancels any charge. Its O are matched to the perfect film's by the least movement, which also names any vacant site, and a distance from the defect is from the nearest of that site and its H. The O K edge is the absorption of X-rays by one O's 1s electron, in the dipole approximation, as the mean of three polarisations. The cell is made self-consistent, without spin, with a whole 1s electron or half of one taken from that O and from the cell, in the meta-GGA r²SCAN or LAK. With that density held, the empty levels are found at four special k-points. A line's energy is its level, plus the cost in total energy of the whole hole in the same functional, plus one constant for each method, which puts crystalline ZnO's highest peak at 537.6 eV, the median of seven published spectra, which span 1.1 eV. Lines are Gaussians, 1 eV wide at half height, and there are no vibrations or excitations of a second electron. Everything is for 528 to 548 eV. The edge is where the cross-section first reaches 0.25 Mb, the mean energy is weighted by it, and a peak is a maximum that stands out by 3% of the highest. An initial-state shift is the depth of r²SCAN's 1s level with no hole, less the mean in the perfect cell. For that, the levels of the half of the atoms that lie furthest from the defect are aligned with the perfect cell's. The O is the hydroxyl's, or at a vacancy the one within 4 Å whose level the vacancy changes most, up or down. It's compared with the O at the same site of the perfect film. A film's spectrum would be the mean over all its O. The initial-state shifts aren't corrected for the charged defect's periodic images or background. In, Ga and Zn count as bonded to O within 2.65, 2.35 and 2.5 Å, and to H within 2.45, 2.2 and 2.25, and H to O within 1.3.", "film's_making": "The film is modelled by 7 cubic, periodic and stoichiometric cells of 156 atoms, with no surface and no hydrogen of their own. A learned potential cooled each from a melt, at 10 K/ps from 1,900 to 700 K, at no pressure. 1 more of this film's cells was dropped for beginning to crystallise. r²SCAN relaxed the cells to zero pressure, though a cube keeps a shear stress of about 1 GPa, and aged them: it put a vacancy (neutral, and +2) or a proton at each O, or a hydride beside each metal atom, relaxed, undid that and relaxed again, and kept any form that was over 0.04 eV lower with no O–O or metal–metal bond. A wider search can still find lower ones. A sputtered or ALD film isn't made so, and its structure may differ.", "known_errors": "At three sites in r²SCAN with a whole hole, a 3×3×3 mesh in place of the four k-points changed the cross-section by 1% on average, and moved the edge and peaks by at most 0.1 eV, though a faint peak can come or go. No larger cell was tried, and no second code has repeated a spectrum.", "lab_check": "Six measured peaks of crystalline β-Ga₂O₃, In₂O₃ and Mg(OH)₂ were compared with our nearest ones. On the scale that we had fixed beforehand, from the highest peaks of ZnO and MgO, r²SCAN's with a whole hole were 1.0 eV off on average, or 30% of the peaks' spacing, which misses our bar of 15%. That matched different peaks of MgO, so after seeing the spectra we set the scale here on ZnO alone. On it the miss is 0.5 eV (15%) with a whole hole in either functional, which is no fresh test. Half a hole does as well on the oxides, but gives no separate first peak in the hydroxide. The heights weren't checked, and we found no measured spectrum of a film like these or of a defect.", "series": "O K edges: oxygen vacancies in amorphous In–Zn oxide (In:Zn = 1:2)", "cell": {"name": "cell 5, site 74", "atoms_with_no_defect": "In24 Zn48 O84", "side_Å": 12.48, "film's_density_g/cm³": 6.17}, "charge": "+2", "metals_about_the_vacant_site_in_the_perfect_film": "InZn3", "atoms_within_4_Å_of_the_defect_or_described_below,_by_their_numbers_in_this_cell,_xyz_in_Å": "the vacant site: 0.00 0.00 0.00; Zn 45: 1.49 -0.18 -0.67; O 140: 1.17 -0.45 1.27; O 128: 0.90 1.83 -0.54; Zn 62: -0.47 -1.53 1.53; Zn 70: 0.84 1.56 1.38; O 153: -1.65 -0.12 2.25; O 75: 1.30 -2.04 -1.41; O 146: -1.37 -1.32 -2.37; O 137: -3.11 0.71 -0.16; In 5: -2.41 0.51 -2.08; In 12: -2.26 1.78 1.53; Zn 31: -0.53 -2.90 -1.42; O 91: -1.04 -3.12 0.45; O 99: -0.49 2.75 2.03; O 147: 3.24 0.45 -1.11; O 148: -1.12 2.05 -2.55; In 1: -0.57 3.43 -0.99; In 8: 2.77 -0.18 2.65; Zn 26: 2.55 2.54 -1.38; O 112: 2.34 1.88 2.56", "about_this_form": ["The film doesn't go back once this defect is undone, so its changes include a lasting rearrangement."], "O": "atom 75", "is": "the most changed O within 4 Å", "neighbours_(and_how_many_O_each_metal_has)": "Zn at 1.87 Å (3 O), Zn at 1.99 Å (4 O), Zn at 2.00 Å (4 O), Zn at 2.03 Å (4 O)", "from_the_defect_Å": 2.8, "in_the_perfect_film": "Zn at 1.90 Å (4 O), Zn at 1.94 Å (4 O), Zn at 1.98 Å (4 O), Zn at 1.98 Å (4 O)", "moved_from_there_Å": 0.38, "initial-state_shift_in_r²SCAN_eV": 0.88, "of_which_the_change_from_the_perfect_film_eV": 0.69, "absorption_in_the_perfect_film": {"cross-section_in_Mb_at_every_0.5_eV_from_528_eV": {"r²SCAN, whole hole": "0.00 0.00 0.00 0.00 0.00 0.00 0.02 0.08 0.18 0.28 0.37 0.52 0.72 0.78 0.79 0.92 1.07 1.22 1.30 1.17 0.96 0.78 0.66 0.58 0.55 0.51 0.47 0.41 0.35 0.36 0.37 0.37 0.36 0.34 0.30 0.27 0.26 0.28 0.30 0.33 0.35", "r²SCAN, half a hole": "0.00 0.00 0.00 0.00 0.01 0.02 0.07 0.14 0.21 0.28 0.36 0.51 0.61 0.62 0.69 0.79 0.98 1.27 1.45 1.41 1.27 1.09 0.92 0.84 0.78 0.73 0.63 0.51 0.48 0.49 0.48 0.48 0.46 0.41 0.35 0.32 0.32 0.33 0.36 0.38 0.38", "LAK, whole hole": "0.00 0.00 0.00 0.00 0.00 0.01 0.03 0.10 0.21 0.31 0.39 0.54 0.71 0.73 0.77 0.91 1.04 1.21 1.27 1.12 0.90 0.73 0.62 0.56 0.52 0.48 0.45 0.39 0.34 0.35 0.36 0.35 0.35 0.33 0.30 0.27 0.26 0.27 0.29 0.33 0.34"}, "peaks_in_eV_(and_Mb)": {"r²SCAN, whole hole": "536.9 (1.30)", "r²SCAN, half a hole": "537.1 (1.45)", "LAK, whole hole": "536.9 (1.28)"}, "edge_eV": {"r²SCAN, whole hole": 532.33, "r²SCAN, half a hole": 532.29, "LAK, whole hole": 532.2}, "mean_energy_eV": {"r²SCAN, whole hole": 538.6, "r²SCAN, half a hole": 538.95, "LAK, whole hole": 538.54}}, "absorption_with_the_defect": {"cross-section_in_Mb_at_every_0.5_eV_from_528_eV": {"r²SCAN, whole hole": "0.00 0.00 0.00 0.00 0.00 0.00 0.02 0.06 0.16 0.39 0.70 0.96 1.09 1.02 0.93 0.92 0.88 0.90 0.95 0.82 0.66 0.56 0.51 0.48 0.47 0.44 0.45 0.47 0.47 0.47 0.43 0.38 0.36 0.37 0.36 0.33 0.33 0.37 0.43 0.45 0.42", "r²SCAN, half a hole": "0.00 0.00 0.00 0.00 0.00 0.01 0.04 0.10 0.23 0.40 0.61 0.86 1.01 0.99 1.02 1.03 0.98 1.09 1.16 1.06 0.89 0.75 0.67 0.64 0.58 0.57 0.59 0.58 0.60 0.57 0.50 0.45 0.45 0.44 0.40 0.37 0.39 0.44 0.50 0.50 0.44", "LAK, whole hole": "0.00 0.00 0.00 0.00 0.00 0.00 0.03 0.08 0.22 0.51 0.82 0.96 0.99 0.91 0.87 0.88 0.83 0.87 0.90 0.78 0.64 0.54 0.49 0.47 0.45 0.43 0.43 0.44 0.44 0.45 0.42 0.37 0.36 0.36 0.35 0.32 0.32 0.36 0.41 0.42 0.39"}, "peaks_in_eV_(and_Mb)": {"r²SCAN, whole hole": "534.1 (1.09), 536.9 (0.95), 542.4 (0.47), 547.4 (0.45)", "r²SCAN, half a hole": "535.3 (1.04), 536.9 (1.16), 547.2 (0.51)", "LAK, whole hole": "533.9 (0.99), 536.9 (0.91), 542.4 (0.45), 547.3 (0.43)"}, "edge_eV": {"r²SCAN, whole hole": 532.23, "r²SCAN, half a hole": 532.07, "LAK, whole hole": 532.06}, "mean_energy_eV": {"r²SCAN, whole hole": 538.62, "r²SCAN, half a hole": 538.84, "LAK, whole hole": 538.53}}, "change_from_the_perfect_film_eV": {"edge": {"r²SCAN, whole hole": -0.09, "r²SCAN, half a hole": -0.21, "LAK, whole hole": -0.13}, "mean energy": {"r²SCAN, whole hole": 0.02, "r²SCAN, half a hole": -0.11, "LAK, whole hole": -0.01}}, "run_times": ["r²SCAN ground state, with core levels and field gradients, in VASP, 2 runs (155 to 156 atoms): 573 to 873 s each on 16 vCPUs (AMD EPYC).", "r²SCAN single point with a core hole, and its absorption at that density, in VASP, 2 runs (155 to 156 atoms): 1,345 to 1,680 s each on 16 vCPUs (AMD EPYC).", "r²SCAN single point with half a core hole, and its absorption at that density, in VASP, 2 runs (155 to 156 atoms): 1,862 to 1,973 s each on 16 vCPUs (AMD EPYC).", "LAK single point with a core hole, and its absorption at that density, in VASP, 2 runs (155 to 156 atoms): 1,191 to 2,389 s each on 16 vCPUs (AMD EPYC, Intel Xeon).", "LAK ground state, with core levels and field gradients, in VASP, 2 runs (155 to 156 atoms): 596 to 672 s each on 16 vCPUs (Intel Xeon)."]}